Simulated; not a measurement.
{"formula": "SnVSbO6", "space_group": "P-31c", "property": "band gap and magnetic moments under pressure", "method": {"name": "r²SCAN+U (U = 1 eV on V), from cells of slightly less and more volume with the shape and atoms relaxed, at 0 K", "program": "dft", "known_error": "In our tests of r²SCAN on nine mostly stiff crystals without moments, the gap's dE/d ln V was on average 1.0 eV from the measured one and its dE/dP 7 meV per GPa, though a soft crystal's error per GPa can be many times that, and those tests say nothing of a magnet's slopes."}, "notes": ["The slopes leave out spin–orbit coupling, which can change them.", "The remaining notes are on the crystal's structure and ground state.", "In our tests on oxides, the gap in r²SCAN with a U missed measured ones by 0.5 eV on average, and was about as often too wide as too narrow.", "r²SCAN+U can choose the wrong magnetic order, or give one to a crystal that really has none."], "caution": "The crystal's structure or ground state is in some doubt; see the notes after the results.", "structure": {"cell": {"a": 5.124, "c": 8.873}, "sites": [["Sn", "2b", 0, 0, 0], ["V", "2c", "1/3", "2/3", 0.25], ["Sb", "2d", "2/3", "1/3", 0.25], ["O", "12i", 0.0036, 0.3424, 0.6301]], "relaxed_in": "r²SCAN+U (U = 1 eV on V)", "starting_structure": "a calculated one from the Alexandria database"}, "values": {"gap_slope_with_pressure_meV_per_GPa": 32.1, "gap_slope_with_log_volume_eV": -6.53, "least_direct_gap_slope_with_log_volume_eV": -6.54, "log_moment_slope_with_log_volume": 0.09, "hydrostatic_bulk_modulus_GPa": 203}, "ground_state": {"method": "r²SCAN+U", "program": "dft", "energy_above_hull_meV_per_atom": 81, "band_gap_eV": 0.91, "band_gap_with_spin_orbit_eV": 0.92, "magnetic_order": "antiferromagnetic"}, "notes_on_the_results": {"notes": ["With 2% less and more volume (steps of 0.02 in ln V), and the shape and atoms relaxed, in the same magnetic order, the pressure changes by +4.26 and −3.88 GPa, which is a bulk modulus of 203 GPa. Each 1% of volume changes a by 0.26% and c by 0.48%.", "The r²SCAN+U gap changes by +131 meV when squeezed and by −131 meV when stretched, so dE/d ln V is −6.53 eV and dE/dP is 32.1 meV per GPa.", "The gap stays direct, so the least direct gap has nearly the same slope.", "The integral of the spin density's size, which is 0.23 μB per atom, changes by −0.18% when squeezed and by +0.18% when stretched, so d ln m/d ln V is 0.09.", "The remaining notes are on the crystal's structure and ground state.", "Another structure of this formula, one built by analogy with a form of CrSnSbO₆, in space group P4_2nm, lies 81 meV per atom below the crystal."]}, "run_times": {"this_property": ["r²SCAN+U relaxation in a fixed cell, 7 runs (36 atoms, 90 k-points, spin-polarised): from 33 s (2 steps) to 2.4 min (5 steps) on 16 vCPUs, summing to 9.3 min.", "r²SCAN+U single point with band energies, 3 runs (36 atoms, 90 k-points, spin-polarised): from 1.8 min (bands at 56 k-points) to 1.9 min (bands at 57 k-points) on 16 vCPUs (Intel Xeon), summing to 5.6 min.", "Together these used 4.0 vCPU-hours."]}}